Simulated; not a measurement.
{"formula": "Li5Ni4FeO10", "space_group": "C2/m", "property": "refractive index and optical absorption", "method": {"name": "r²SCAN+U by independent particles, moved to HSE06's gap, without excitons, local fields, phonons or spin–orbit coupling", "program": "dft", "known_error": "We have no test on magnets, and in our tests on 54 other crystals with direct gaps over 1.2 eV, it missed the refractive index measured below the gap by 3% on average."}, "notes": ["HSE06 can hold up moments and open a false gap in a compound that is really a metal, as many with one d electron or a mixed valence are.", "The onsets share the error of HSE06's gap. In our tests on 44 magnetic insulators of 3d metals, HSE06 missed the measured gap, mostly an edge of absorption, by 0.7 eV on average, and was usually too wide.", "Coordinates of k are in the reciprocal axes of the conventional cell.", "The remaining notes are on the crystal's structure and ground state.", "In our tests on oxides, the gap in r²SCAN with a U missed measured ones by 0.5 eV on average, and was about as often too wide as too narrow.", "r²SCAN+U can choose the wrong magnetic order, or give one to a crystal that really has none.", "With a U, an order of the d orbitals can distort a crystal far more than it really does."], "caution": "Some of these results are doubtful; see the notes after them.", "structure": {"cell": {"a": 5.134, "b": 2.807, "c": 23.669, "beta": 91.68}, "sites": [["Li", "2a", 0, 0, 0], ["Li", "4i", 0.2001, 0, 0.6037], ["Li", "4i", 0.4024, 0, 0.1983], ["Ni", "4i", 0.104, 0, 0.2974], ["Ni", "4i", 0.2988, 0, 0.9009], ["Fe", "2d", 0, 0.5, 0.5], ["O", "4i", 0.0672, 0, 0.1438], ["O", "4i", 0.1619, 0, 0.4518], ["O", "4i", 0.2621, 0, 0.7472], ["O", "4i", 0.3352, 0, 0.0545], ["O", "4i", 0.4703, 0, 0.3422]], "relaxed_in": "r²SCAN+U (U = 2.4 eV on Ni and 2.5 eV on Fe)", "starting_structure": "a calculated one from the Materials Project"}, "values": {"refractive_index_at_long_wavelengths": 2.33, "electronic_permittivity": 5.41, "refractive_index_at_589_nm": 2.57, "refractive_index_at_589_nm_by_polarisation": {"at 38° from c": 2.28, "at 37° from a": 2.62, "along b": 2.78}, "birefringence_at_long_wavelengths": 0.444, "birefringence_at_589_nm": 0.499, "abbe_number": null, "onset_of_direct_absorption_at_1_per_μm_eV": 2.38, "onset_above_band_gap_eV": 0.46, "onset_of_direct_absorption_at_10_per_μm_eV": 2.6, "direct_absorption_at_589_nm_per_μm": 0, "efficiency_of_an_ideal_solar_cell_0.5_μm_thick_by_direct_absorption_percent": 11.4}, "ground_state": {"method": "r²SCAN+U", "program": "dft", "energy_above_hull_meV_per_atom": 17, "magnetic_order": "ferromagnetic", "kind_of_order_is_decided_in_this_method": false}, "notes_on_the_results": {"notes": ["Every transition is moved up by 1.59 eV, which makes the least direct gap 2.36 eV, as in HSE06. The band gap in HSE06 is 1.91 eV, and without phonons nothing is absorbed between the two. The calculated cell is nearly 5 copies of a smaller one, whose bands it folds together, so the least direct gap here may be an indirect gap of that smaller cell.", "The transition across r²SCAN+U's least direct gap, at a point near k = (0.47, 0.45, 0.34) in this cell's folded zone, is forbidden or nearly so: its Kane energy 2|p|²/m is under 0.01 eV. No transition at that point up to 3.0 eV higher has a mean Kane energy of 1 eV.", "Some polarisation reaches 1 per μm at 2.36 eV, and at 2.50 eV all of them do, a spread of 0.14 eV. The first polarisation lies nearly perpendicular to the bc plane and the last at 8° from c, 87° apart.", "Up to 9 eV, the mean ε₂, smoothed by 0.1 eV, has peaks of 3.3 at 2.8 eV and 7.0 at 5.3 eV.", "The mean index rises by 0.4366 from 656 to 486 nm, for an Abbe number of 3.6, which doesn't count, since the crystal absorbs at or near those wavelengths.", "Sunlight (AM1.5G) offers 16.7 mA/cm² above the band gap of 1.91 eV, of which a film 500 nm thick on a mirror, with no reflection at its front, absorbs 7.8 by direct transitions. With only the radiative loss of a perfect absorber with that gap, a film's efficiency would be 11.4%. That is as uncertain as the absorption near the edge.", "The shift exceeds the gap that it corrects, so the strength of the absorption near the edge is uncertain. Where that absorption is strong, the index is uncertain too, even at long wavelengths. In a magnet one shift for all transitions is crude, and those within an ion's own shell, which colour many such crystals, are missing.", "The remaining notes are on the crystal's structure and ground state.", "The crystal's relaxation began in space group R-3m with 20 atoms in the primitive cell, and didn't keep that symmetry.", "The magnetic order is undecided, since the lowest states are too close to rank with confidence.", "The gap depends on the order: in r²SCAN+U and on the same k-points, another state, with a net moment of 2.0 μB per formula unit, has a gap that is 0.06 eV wider."]}, "run_times": {"this_property": ["HSE06 single point with band energies (20 atoms, 64 k-points, bands at 8 k-points, spin-polarised): 69 s on 16 vCPUs (Intel Xeon).", "r²SCAN+U single point with independent-particle optics (20 atoms, 384 k-points, 156 bands, k·p interpolation between the k-points, spin-polarised): 2.5 min on 16 vCPUs (Intel Xeon).", "r²SCAN+U single point with independent-particle optics (20 atoms, 384 k-points, 1 k-point for the optics, 50 empty bands, spin-polarised): 2.0 min on 16 vCPUs (Intel Xeon).", "Together these used 90 vCPU-minutes."]}}